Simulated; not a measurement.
{"formula": "Rb3Pu3NbS8", "space_group": "R-3m", "property": "band gap", "method": {"name": "HSE06, without phonons or spin–orbit coupling", "program": "dft", "known_error": "We have no test on such magnets, and in our tests on four magnetic dioxides of actinides HSE06 missed the measured gap by 0.3 eV on average."}, "notes": ["The least direct gap is taken within one spin.", "HSE06's band edges were sought on its k-mesh, at points where the ground state's bands lie at or near their edges, and where its own levels pointed to a narrower gap. So a place that symmetry doesn't fix is usually taken from those bands, and is only rough.", "HSE06 with spin–orbit coupling isn't set up here for magnets.", "Spin–orbit coupling, which is left out, splits a partly filled f shell, and may change this gap markedly.", "Coordinates of k are in the reciprocal axes of the conventional cell.", "The remaining notes are on the crystal's structure and ground state.", "A partly filled 5f shell has several states in r²SCAN, and a calculation can end in one that is up to 0.1 eV per atom above the lowest, with another gap and another ranking of the magnetic orders.", "r²SCAN puts the filled 5f levels of plutonium too high and the empty ones too low, which can close a gap, and then makes its magnetic order unreliable.", "r²SCAN+rVV10 can give a metal moments that are too large, or that the real one lacks, and can choose the wrong order."], "caution": "Some of these results are doubtful; see the notes after them.", "structure": {"cell": {"a": 7.988, "c": 23.215}, "sites": [["Rb", "9d", 0.5, 0, 0.5], ["Pu", "9e", 0.5, 0, 0], ["Nb", "3a", 0, 0, 0], ["S", "6c", 0, 0, 0.2673], ["S", "18h", 0.1534, 0.8466, 0.061]], "relaxed_in": "r²SCAN+rVV10", "starting_structure": "a calculated one from the Alexandria database"}, "values": {"band_gap_eV": 0.77, "gap_type": "indirect", "valence_top_at": "near k = (0.33, 0.33, 0)", "conduction_bottom_at": "Γ", "least_direct_gap_eV": 1.2, "least_direct_gap_at": "near k = (0, 0.4, 0.5)", "band_gap_with_spin_orbit_eV": null}, "ground_state": {"method": "r²SCAN+rVV10", "program": "dft", "energy_above_hull_meV_per_atom": 80, "band_gap_eV": 0.0, "band_gap_with_spin_orbit_eV": 0.0, "magnetic_order": "ferromagnetic", "kind_of_order_is_decided_in_this_method": false}, "notes_on_the_results": {"notes": ["Both edges belong to the majority spin.", "HSE06 can hold up moments and open a false gap in a compound of a 4d or 5d metal that is really a metal, as many ruthenates and molybdates are.", "The structure was relaxed as a metal's, since r²SCAN+rVV10 leaves it no gap.", "The remaining notes are on the crystal's structure and ground state.", "The ground state's moments on plutonium are the spins alone, without the orbital moments that spin–orbit coupling brings. The real moments on plutonium, and their order, may be quite different, or they may vanish.", "The magnetic order is undecided, since the lowest states are too close to rank with confidence.", "The magnetic order is in doubt, since the runs that ranked the orders may have filled the orbitals differently.", "The Nb ions lie on a symmetry axis and, by a rough count from the net moment, may have their d level partly filled, and no run started from a Jahn–Teller distortion that alternates from ion to ion. So r²SCAN+rVV10 could have missed a gap that needs such a distortion, or an order of the orbitals or charges."]}, "run_times": {"this_property": ["HSE06 single point with band energies (15 atoms, 50 k-points, bands at 4 k-points, spin-polarised): 18 min on 16 vCPUs (Intel Xeon).", "HSE06 single point with band energies (15 atoms, 50 k-points, bands at 4 k-points, spin-polarised): 5.4 min on 32 vCPUs (Intel Xeon).", "PBEsol+U single point, 6 runs (15 atoms, 2×2×2 k-mesh, spin-polarised): 12 s to 3.5 min each on 4 vCPUs (Intel Xeon), summing to 11 min.", "PBEsol+U search for the lowest filling of the orbitals (15 atoms, 2×2×2 k-mesh, spin-polarised, light settings): 8.2 min on 4 vCPUs (Intel Xeon).", "Together these used 8.9 vCPU-hours."]}}